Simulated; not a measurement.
{"formula": "Ti2NiPt", "space_group": "P4/mmm", "property": "magnetic ordering temperature, exchange couplings and magnons", "method": {"name": "r²SCAN linear response, with a classical Monte Carlo", "program": "The DFT code and UppASD 6.0.2"}, "notes": ["The spins are turned slightly, with all the electrons free to relax, and the energy is mapped on E = −Σ J e·e over pairs of unit vectors, so a positive J favours parallel spins.", "The Curie–Weiss temperature is much rougher than an ordering temperature, and can have the wrong sign where couplings compete.", "A coupling's neighbours are the number of such pairs that an atom of its first site has, on average.", "The values leave out spin–orbit coupling.", "The remaining notes are on the crystal's structure and ground state.", "r²SCAN can give a metal moments that are too large, or that the real one lacks, and can choose the wrong order."], "caution": "Some of these results are doubtful; see the notes after them.", "structure": {"cell": {"a": 3.894, "c": 3.78}, "sites": [["Ti", "2e", 0, 0.5, 0.5], ["Ni", "1a", 0, 0, 0], ["Pt", "1c", 0.5, 0.5, 0]], "relaxed_in": "r²SCAN", "starting_structure": "a calculated one from the Alexandria database"}, "values": {"neel_temperature_K": 131, "mean_field_temperature_K": 272, "curie_weiss_temperature_K": 215, "model_keeps_the_order": true, "magnon_bandwidth_meV": 539, "fastest_magnon_speed_km_per_s": 11, "mean_spins_with_what_they_induce_μB": {"Ti": 0.69}, "chief_couplings": [{"pair": "Ti–Ti", "distance_Å": 2.75, "neighbours": 4, "spins": "parallel", "J_meV": 23.0}, {"pair": "Ti–Ti", "distance_Å": 3.78, "neighbours": 2, "spins": "opposed", "J_meV": -0.6}, {"pair": "Ti–Ti", "distance_Å": 3.89, "neighbours": 4, "spins": "parallel", "J_meV": -4.7}, {"pair": "Ti–Ti", "distance_Å": 5.43, "neighbours": 8, "spins": "opposed", "J_meV": -0.5}, {"pair": "Ti–Ti", "distance_Å": 5.51, "neighbours": 4, "spins": "parallel", "J_meV": -1.8}]}, "ground_state": {"method": "r²SCAN", "program": "dft", "energy_above_hull_meV_per_atom": 63, "magnetic_order": "antiferromagnetic"}, "notes_on_the_results": {"notes": ["In this calculation it is a metal.", "All of one atom's couplings add up to: Ti +70.2 meV. In such a sum each counts as positive where it favours this order. The model fades them out between 12 and 24 Å, and each sum is of the faded ones, though the chief couplings are given whole. In the model, parallel spins lie 7.3 meV per spin above this order, with the structure held.", "In the model this order is stable against every small turn, so no spiral, canting or other order lies lower.", "Moments this small change their size as they turn, which the model leaves out, so the temperatures may be wrong by a factor of two or more. Couplings that oppose this order cancel 38% of those that favour it. The Monte Carlo's figure is sensitive to errors in that share.", "The magnons are from linear spin-wave theory without anisotropy. The higher magnons would be broadened by the electrons' spin flips. The model holds these small moments at a fixed size, so its magnons may be far off.", "The response is on a k-mesh of 1,183 points, with a smearing of 0.1 eV.", "A metal's distant couplings converge slowly. In our test on 142 metals of up to 16 atoms, by the force theorem, a k-mesh 1.5 times as fine, with the couplings faded out by 36 Å, changed the mean-field temperature by a median 1%. It changed those stiffnesses and magnon speeds that we would give as values by a median 3%, and one in ten by over 14%, and it reversed the order's stability against small turns in 9 of the metals."]}, "run_times": {"this_property": ["r²SCAN single point (8 atoms, 128 k-points, spin-polarised, light settings): 5 s on 4 vCPUs (AMD EPYC).", "r²SCAN single point with exchange couplings (8 atoms, 1,183 k-points, spin-polarised): 48 min on 8 vCPUs (Intel Xeon).", "UppASD, classical Heisenberg Monte Carlo temperature scan with the model's ground state and spin waves (4 spins and 4,104 couplings per cell, supercells of some thousands of spins): 10 min on 4 vCPUs (AMD EPYC).", "Together these used 7.0 vCPU-hours."]}}